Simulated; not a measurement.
{"formula": "NaCr2ThO8", "space_group": "I-4m2", "property": "altermagnetism and spin splitting", "method": {"name": "r²SCAN+U (U = 1 eV on Cr)", "program": "dft", "known_error": "Its classing of a given order agreed with a second analysis for all 137 antiferromagnets in our tests, so it is as sure as the calculated order and structure."}, "notes": ["The values leave out spin–orbit coupling.", "The remaining notes are on the crystal's structure and ground state.", "r²SCAN+U can choose the wrong magnetic order, or give one to a crystal that really has none."], "structure": {"cell": {"a": 7.187, "c": 6.429}, "sites": [["Na", "2a", 0, 0, 0], ["Cr", "2b", 0, 0, 0.5], ["Cr", "2c", 0, 0.5, 0.25], ["Th", "2d", 0, 0.5, 0.75], ["O", "8i", 0.1873, 0, 0.3403], ["O", "8i", 0.3229, 0, 0.9113]], "relaxed_in": "r²SCAN+U (U = 1 eV on Cr)", "starting_structure": "a calculated one from the Alexandria database"}, "values": {"is_altermagnet": false, "largest_spin_moment_within_a_sphere_μB": 0.73}, "ground_state": {"method": "r²SCAN+U", "program": "dft", "energy_above_hull_meV_per_atom": 19, "magnetic_order": "antiferromagnetic"}, "notes_on_the_results": {"notes": ["In the calculated order, spins are opposed in all of the Cr1–Cr1 pairs at 6.01 Å and in none at 6.43 Å. An element's sites are numbered as they come in the structure. The real crystal's pattern can be another.", "It isn't an altermagnet, since a translation takes one spin's atoms to the other's, which makes the two spins' bands the same at every k-point. None of the orders that were searched is one.", "The remaining notes are on the crystal's structure and ground state.", "In our tests on oxides of tetravalent or pentavalent Cr, so narrow a gap in r²SCAN with a U was typically a quarter of HSE06's. So it may be several times too narrow, though the only one that we could set against measurement was too wide."]}}